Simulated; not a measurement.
{"formula": "V(OH)F", "space_group": "P2_12_12_1", "property": "relaxed structure and formation energy", "method": {"name": "r²SCAN+U (U = 1 eV on V)", "program": "dft", "known_error": "On oxides and halides with a U in our tests, it missed measured formation enthalpies by 0.03 eV per atom and volumes by 1% on average. Its competing phases and elements may have used any of our builds. Put on one zero, their energies agreed within 0.13 meV per atom in nine of ten, but about one magnetic run in fifty ended in another state."}, "notes": ["A learned potential took the relaxation's first steps, and DFT finished it. No distortion of lower symmetry was looked for, except any that an order of spins or orbitals brings, so the crystal may be unstable against one.", "The hull is built from a list of measured and predicted phases of these elements, in the same method. Most of those were relaxed by a learned potential and then loosely by DFT, which in a few left the potential's cell as it was.", "The energies of the metals with a U, and of O₂, F₂ and Cl₂, each have a shift that is fitted to measured formation enthalpies.", "In our tests on fluorides of Cr and Co, the method favoured the metal's higher valence by about 0.2 eV per metal atom, which bears on the energy above the hull.", "The formation energy leaves out zero-point energy, which matters with so much hydrogen.", "The formation energy is relative to V's fitted energy, O₂'s fitted energy, H₂ molecules and F₂'s fitted energy.", "Our list of phases has no other structure of this formula, so none was compared.", "Its gap is called direct or indirect in the zone of the magnetic cell, which is twice as large as the crystal's primitive cell and folds its bands.", "In our tests on oxides, the gap in r²SCAN with a U missed measured ones by 0.5 eV on average, and was about as often too wide as too narrow.", "r²SCAN+U can choose the wrong magnetic order, or give one to a crystal that really has none."], "values": {"formation_energy_eV_per_atom": -2.103, "energy_above_hull_meV_per_atom": 32, "band_gap_eV": 2.44, "gap_is_direct": false, "least_direct_gap_eV": 2.52, "density_g_per_cm3": 3.78, "volume_Å3_per_atom": 9.54, "magnetic_order": "antiferromagnetic", "kind_of_order_is_decided_in_this_method": true, "net_moment_μB_per_formula_unit": 0.0, "dimensions_of_bonding": 3, "is_polar": false, "nearest_neighbours_Å": {"O–H": 0.97, "H–F": 1.8, "V–O": 2.12}, "neighbours": {"V": "3 O (1 at 2.12, 1 at 2.13 and 1 at 2.14 Å) and 3 F (2 at 2.13 and 1 at 2.14 Å) [VO₃F₃ octahedron, angles 86 to 94°]", "O": "1 H at 0.97 Å and 3 V (1 at 2.12, 1 at 2.13 and 1 at 2.14 Å)", "H": "1 O at 0.97 Å, facing 1 F at 1.80 Å (O–H···F 175°)", "F": "1 H at 1.80 Å (bonded to another atom) and 3 V (2 at 2.13 and 1 at 2.14 Å)"}, "shortest_distances_of_other_pairs_Å": {"V–V": 3.12}, "lowest_mixture_of_other_formulas": [{"formula": "VOF", "space_group": "Pmn2_1", "share_of_atoms": 0.75, "formation_energy_eV_per_atom": -2.847, "structure_is_from": "our own calculations"}, {"formula": "H2", "share_of_atoms": 0.25}], "energy_above_that_mixture_meV_per_atom": 32}, "structure": {"cell": {"a": 4.691, "b": 5.214, "c": 6.239}, "sites": [["V", "4a", 0.2455, 0.0049, 0.1252], ["O", "4a", 0.016, 0.3557, 0.1236], ["H", "4a", 0.1788, 0.4706, 0.1219], ["F", "4a", 0.0012, 0.3375, 0.6255]], "relaxed_in": "r²SCAN+U (U = 1 eV on V)", "before_relaxation": {"source": "a calculated one from the Open Quantum Materials Database", "space_group": "P2_12_12_1", "cell": {"a": 4.61, "b": 5.225, "c": 6.41}, "sites": [["V", "4a", 0.2438, 0.0056, 0.1252], ["O", "4a", 0.0152, 0.3608, 0.1233], ["H", "4a", 0.1846, 0.4757, 0.1213], ["F", "4a", 0.0053, 0.3426, 0.6258]]}}, "notes_on_the_results": {"notes": ["Through its 3 O and 3 F, V shares edges with 2 V, and corners with 8 V (V–O/F–V 127 to 130°).", "Occupations of the d shells' natural orbitals, out of 1 for each spin, with U = 1 eV on V: V, majority 1.00, 0.99 × 2, 0.14, 0.11 and minority 0.12, 0.09, 0.04, 0.03, 0.02."]}, "run_times": {"relaxation_and_ground_state": ["The learned potential PET-OMat, first guess at the structure, which DFT may not use (16 atoms): 7 s on 4 vCPUs (AMD EPYC).", "r²SCAN+U single point, 8 runs (16 atoms): from 10 s (72 k-points, light settings) to 25 s (72 k-points, spin-polarised) on 4 vCPUs (Intel Xeon), summing to 2.1 min.", "r²SCAN+U single point, 14 runs (spin-polarised): from 4 s (16 atoms, 72 k-points, light settings) to 45 s (32 atoms, 36 k-points, light settings) on 16 vCPUs, summing to 3.0 min.", "r²SCAN+U relaxation, 3 runs (spin-polarised, 6 steps): from 7 s (16 atoms, 72 k-points) to 26 s (32 atoms, 36 k-points) on 16 vCPUs, summing to 51 s.", "r²SCAN+U single point with band energies, 2 runs (32 atoms, 120 k-points, spin-polarised): 28 s (bands at 85 k-points) and 32 s (bands at 27 k-points) on 16 vCPUs.", "Together these used 87 vCPU-minutes."]}}